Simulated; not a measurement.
{"property": "migration barrier of a dopant or an impurity", "host": "Sc2O3", "host_structure": "bixbyite", "guest": "Ta", "defect": "interstitial Ta", "charge": 5, "unpaired_electrons": 0, "choice_of_charge": "A rough first look in r²SCAN tried the charges +5, +4, +3 and +2. This one was taken as the lowest of those over part of the gap. It needn't be the stable one at a given Fermi level.", "definition": "The highest point of the lowest path that was found on which the guest can travel without end in at least one direction, counted from the defect's lowest form (a form is a relaxed local minimum), at a fixed charge and spin. As for diffusion in equilibrium, the path needn't pass through that form, though a guest that starts there has to get out of it first. The guest may take a host atom's site while that atom stays beside it (within 3.3 Å for the lowest form, unless the path has a lower one, and about 4.7 Å on the way, or 0.3 Å more in the larger cell). It leaves out the energy to form the defect, and any trapping at others.", "method": "Plane-wave PAW DFT in our DFT code, on the host's r²SCAN lattice, with the supercell fixed and all atoms free. Forms were relaxed from many starts and joined by climbing-image elastic bands, in r²SCAN at 420 eV, in 80 sites with one mean-value k-point. The search then went on from its low forms and hops in 320 sites with the Γ point. In all it took 187 relaxations and 128 bands in r²SCAN. r²SCAN's barrier is from single points on the deciding structures, at 520 eV with one mean-value k-point. HSE06's adds to each of those the change from r²SCAN to HSE06 in the 80-site cell, where both relaxed the forms and the bands. HSE06 had no search of its own. The barrier has no spin polarisation. Single points at 420 eV, with the searches' k-points, then tested the lowest form and the highest saddle against r²SCAN's triplet and, if that lay under 2.5 eV above, against a start with opposite spins. Warnings about magnetism can come from those. A charged cell has a uniform background, and no correction, which would nearly cancel in a barrier. There is no zero-point, thermal, spin–orbit or added dispersion term.", "known_errors": "Against measured barriers of interstitials, r²SCAN missed 13 in covalent semiconductors, mostly silicon, by 0.11 eV on average (at worst 0.75 too low); 5 of H, Li and He in TiO₂, SnO₂ and In₂O₃ by 0.42 eV on average (at worst 1.15 too low); and 10 loosely measured ones, most in nitrides, by 0.43 eV on average (at worst 1.15 too low). HSE06 did about as well. None was of a halogen or in HfO₂, ZrO₂ or Al₂O₃, and a measured barrier can include trapping or be along a harder direction. The search can miss a lower form or path. A second one, with other random starts and twice the effort, moved 3 of 97 barriers by over 0.1 eV. VASP, on the same structures, came within 0.02 eV of 18 r²SCAN barriers of closed-shell defects in hosts with a gap, on average, and 0.11 at worst.", "doubts": ["Some of these results are doubtful; see the notes after them."], "migration_barrier_eV": {"r2SCAN": 3.22, "HSE06": 3.11}, "r2SCAN_barrier_is_for_travel": "in all three dimensions", "directions": {"about": "These are r²SCAN's as relaxed, and those by extent count from form A. Directions and planes are in the conventional cell, and stand for their equivalents, which together may span more dimensions than one path does. All but the lowest had a lighter search, and so are upper bounds.", "r2SCAN_barriers_by_extent_of_travel_eV": {"in all three dimensions": 3.22}, "if_it_never_rests_on_a_host_site": {"r2SCAN_barrier_eV": 2.02, "from_a_form_whose_r2SCAN_energy_is_eV": 1.19, "which_is": "Ta between the sites. Nearest to the guest are 3 O at 1.90 Å and 3 O at 2.14 Å."}}, "path": {"about": "Structures and energies here are r²SCAN's as relaxed, before the final single points, and energies count from form A. A letter stands for all of a form's copies by symmetry, and a hop may be taken either way. Up to five of the lowest forms are listed, with those on the path. Other atoms than those named may lie well off their sites.", "forms": {"A": {"r2SCAN_energy_eV": 0.0, "is": "Ta on a site of Sc, with a displaced Sc atom 4.0 Å from it. Nearest to the guest are 6 O at 1.93 to 2.15 Å."}, "B": {"r2SCAN_energy_eV": 0.05, "is": "Ta on a site of Sc, with a displaced Sc atom 3.8 Å from it. Nearest to the guest are 6 O at 1.94 to 2.12 Å."}, "C": {"r2SCAN_energy_eV": 0.73, "is": "Ta on a site of Sc, with a displaced Sc atom 2.8 Å from it. Nearest to the guest are 6 O at 1.89 to 2.10 Å."}, "D": {"r2SCAN_energy_eV": 0.92, "is": "Ta 0.4 Å from a site of Sc, with a displaced Sc atom 2.7 Å from it. Nearest to the guest are 3 O at 1.89 Å and 3 O at 2.13 Å."}, "E": {"r2SCAN_energy_eV": 1.15, "is": "Ta on a site of Sc, with a displaced Sc atom 2.8 Å from it. Nearest to the guest are 6 O at 1.90 to 2.24 Å."}, "F": {"r2SCAN_energy_eV": 1.19, "is": "Ta between the sites. Nearest to the guest are 3 O at 1.90 Å and 3 O at 2.14 Å."}, "G": {"r2SCAN_energy_eV": 1.3, "is": "Ta between the sites. Nearest to the guest are 6 O at 1.94 to 2.04 Å."}, "H": {"r2SCAN_energy_eV": 1.35, "is": "Ta between the sites, with a displaced Sc atom 3.0 Å from it. Nearest to the guest are 5 O at 1.89 to 2.01 Å."}, "I": {"r2SCAN_energy_eV": 1.74, "is": "Ta between the sites, with a displaced Sc atom 3.3 Å from it. Nearest to the guest are 6 O at 1.92 to 2.07 Å."}, "J": {"r2SCAN_energy_eV": 2.34, "is": "Ta 0.3 Å from a site of Sc, with a displaced Sc atom 2.6 Å from it. Nearest to the guest are 4 O at 1.84 to 1.95 Å."}}, "hops": [{"hop": 1, "between": ["C", "I"], "largest_moves": "Ta by 1.3 Å", "r2SCAN_energies_along_it_eV": [0.73, 1.41, 2.15, 1.9, 1.74]}, {"hop": 2, "between": ["I", "H"], "largest_moves": "Ta by 1.8 Å, Sc by 1.8 Å and Sc by 1.7 Å", "r2SCAN_energies_along_it_eV": [1.74, 2.11, 2.93, 3.22, 3.15, 2.73, 2.15, 1.95, 1.52, 1.35], "is_the_highest": true}, {"hop": 3, "between": ["H", "D"], "largest_moves": "O by 0.9 Å and Ta by 0.8 Å", "r2SCAN_energies_along_it_eV": [1.35, 1.42, 1.7, 1.24, 0.92]}, {"hop": 4, "between": ["C", "E"], "largest_moves": "Sc by 2.3 Å", "r2SCAN_energies_along_it_eV": [0.73, 1.01, 1.94, 2.54, 2.06, 1.38, 1.15]}, {"hop": 5, "between": ["A", "E"], "largest_moves": "Sc by 2.0 Å", "r2SCAN_energies_along_it_eV": [0.0, 0.67, 2.01, 1.67, 1.28, 1.15]}, {"hop": 6, "between": ["A", "B"], "largest_moves": "Sc by 2.4 Å and Sc by 2.4 Å", "r2SCAN_energies_along_it_eV": [0.0, 0.7, 1.19, 1.47, 1.55, 1.6, 1.56, 1.38, 0.55, 0.05]}, {"hop": 7, "between": ["J", "B"], "largest_moves": "Sc by 2.0 Å", "r2SCAN_energies_along_it_eV": [2.34, 2.51, 2.76, 1.77, 0.43, 0.05]}], "a_sequence_of_hops_that_repeats": [1, 2, 3, 3, 2, 1, 4, 5, 6, 7, 7, 6, 5, 4], "at_the_highest_saddle": "Nearest to the guest are 5 O at 1.88 to 2.01 Å."}, "r2SCAN_as_relaxed_by_sites_in_the_supercell_eV": {"80": 3.49, "320": 3.22, "80, for the larger cell's form and saddle": 3.55}, "structures": {"about": "The cells are the host's r²SCAN ones. The atoms are those within 4.5 Å of the guest, in Å from it, as r²SCAN relaxed them. The saddle needn't lie beside the lowest form.", "space_group": "Ia-3 (206)", "conventional_cell_ang": [[9.835, 0.0, 0.0], [0.0, 9.835, 0.0], [0.0, 0.0, 9.835]], "supercell_ang": [[-9.835, 9.835, 9.835], [9.835, -9.835, 9.835], [9.835, 9.835, -9.835]], "lowest_form": ["Ta 0.00 0.00 0.00", "O -0.96 0.83 1.45", "O 1.44 1.15 -0.62", "O -1.42 -1.21 -0.67", "O 1.09 -0.82 1.47", "O -1.09 1.34 -1.11", "O 1.12 -1.50 -1.06", "Sc -2.48 2.15 0.36", "Sc -0.52 -2.32 -2.30", "Sc 0.37 2.50 -2.14", "Sc 2.54 0.00 -2.16", "Sc -2.54 0.08 -2.16", "Sc 2.68 -1.91 0.54", "O 1.09 0.91 -3.35", "O -1.11 -0.83 -3.43", "Sc -2.46 -2.83 0.43", "Sc -2.47 -0.02 2.86", "Sc 0.35 -2.46 2.85", "Sc -0.30 2.51 2.86", "Sc 2.52 2.84 0.41", "O -3.34 -1.29 1.42", "Sc 2.52 0.10 2.92", "O 3.43 1.30 1.43", "Sc 1.26 -3.71 -0.85", "O -3.83 0.97 -0.82", "O 1.48 -3.55 1.25", "O -0.86 -3.89 -0.76", "O 3.88 -0.93 -0.77", "O -1.46 3.58 1.43", "O 1.10 3.91 -0.80", "O -1.14 -1.40 3.74", "O 1.21 3.53 1.89", "O 1.21 1.43 3.79", "O -1.17 -3.59 1.94", "O -3.68 1.39 1.87", "O 3.82 -1.31 1.99"], "highest_saddle": ["Ta 0.00 0.00 0.00", "O -1.05 -0.82 1.33", "O 1.48 -1.03 -0.57", "O -1.04 1.50 -0.52", "O 0.92 1.23 1.21", "O -1.20 -0.94 -1.30", "Sc -2.80 0.13 0.01", "O 1.50 -1.23 2.08", "Sc 0.61 -2.70 1.02", "Sc 2.84 0.01 0.89", "Sc -0.32 -0.26 -3.05", "Sc 0.12 0.05 3.10", "Sc -0.01 3.10 0.44", "O 1.10 1.23 -2.93", "O 3.56 0.96 -0.71", "O 1.07 -3.66 -0.60", "Sc 2.23 -2.53 -2.07", "O -1.61 1.20 -3.43", "O 1.29 3.60 -1.11", "O 1.19 -1.44 -3.52", "O -3.52 0.97 1.61", "Sc -2.15 2.65 -2.07", "O -0.96 -3.61 1.60", "O -3.68 1.50 -1.10", "Sc 2.78 2.49 -2.00", "O -1.21 1.43 3.81", "O -4.00 -1.26 -0.68", "Sc -2.82 -2.43 -2.07", "O -1.27 3.62 1.98", "O -1.38 4.12 -0.73", "O 3.67 1.46 1.99", "O -0.91 -1.26 4.20", "Sc -2.16 -2.53 3.00"]}, "notes_on_the_results": {"doubts": ["r²SCAN's barrier changed by -0.33 eV from the smaller supercell to the larger, so it may not be converged in the cell's size."]}, "warnings_in_any_run_including_those_set_aside": {"cutoff_below_recommended": "The cutoff of 420 eV is below the recommended 500 eV.", "changed_orbitals": "An atom's p, d or f electrons moved to other orbitals or atoms between two SCF runs.", "neb_electronic_states": "The barrier may be based on energies from two different electronic states.", "neb_end_point": "The first end point is at least 0.949 eV higher than another geometry on the same side of the energy maximum, so the barrier from this end point is underestimated.", "lost_moment": "An atom or the cell lost its initial magnetic moment."}, "run_times": ["a first look at one charge, with several r²SCAN relaxations side by side, in our DFT code (81 atoms): 295 s on 16 vCPUs (AMD EPYC).", "a stretch of the search, which is many r²SCAN relaxations and elastic bands, in our DFT code, 4 runs (81 to 321 atoms): 2,799 to 6,448 s each on 16 vCPUs (AMD EPYC).", "r²SCAN single point, in our DFT code, 2 runs (81 atoms): 20 to 24 s each on 16 vCPUs (AMD EPYC).", "r²SCAN single point, at the higher cutoff and on the finer mesh, in our DFT code, 4 runs (321 atoms): 102 to 158 s each on 16 vCPUs (AMD EPYC).", "relaxations in r²SCAN and then in HSE06, in our DFT code, 2 runs (81 atoms): 65 to 83 s each on 16 vCPUs (AMD EPYC).", "elastic bands in r²SCAN and then in HSE06, with their ends' relaxations, in our DFT code, 2 runs (81 atoms): 428 to 446 s each on 16 vCPUs (AMD EPYC).", "HSE06 single point, in our DFT code (81 atoms): 51 s on 16 vCPUs (AMD EPYC).", "r²SCAN single points that test a closed shell against spin-polarised states, in our DFT code, 3 runs (81 to 321 atoms): 41 to 387 s each on 16 vCPUs (AMD EPYC)."]}